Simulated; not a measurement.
{"property": "segregation of a dopant, solute or vacancy to a planar fault", "host": "Rh", "host_structure": "fcc", "fault": "coherent twin boundary on (1 1 1)", "guest": "Ru on a site of Rh", "series": ["Guests on sites of Rh at the coherent twin boundary on (1 1 1) in fcc Rh"], "definition": "A segregation energy is that of the cell with the guest at a site, less that with it at the reference, 8.8 Å from the fault's middle. A negative one means that the fault binds the guest.", "method": "r²SCAN, with plane waves and PAW, in a fixed periodic cell of 192 sites, in which the faults lie 18 Å apart and the guest 9.3 Å from its images. The learned potential PET-MAD, which knows no charge, relaxed 15 starts, with the guest or its neighbours pushed off each site. r²SCAN relaxed every atom, from each ideal site, keeping each start's symmetry. The plane waves faded out smoothly about a cutoff of 450 eV, with Gaussian smearing of 0.2 eV, and energies are taken to zero width. It was relaxed on 4×4×1 k-points, and its energy is on 7×7×2. The DFT code's search for lower electronic states ran on each final structure, on the coarser mesh, and included magnetic ones. PBEsol and RPBE repeated the main sites as single points on r²SCAN's structures, at 360 and 360 eV. The structures were scaled by 0.995 for PBEsol and 1.014 for RPBE, which brings the pure host to that functional's own volume. There is no spin–orbit coupling, and no vibration or temperature. Neighbours are listed out to 3.28 Å, or to 1.22 times the nearest one's distance if that is more.", "known_errors": "No segregation energy has been checked directly. The changes that they imply in an intrinsic fault's energy missed their check against four measured alloys of Cu and Ag, with 5 to 10% of solute: all fell, as measured, but the median error was 75% (8 mJ/m²), and the three of Cu fell too far. Wider or longer cells, or denser k-meshes, moved the energies of ten substitutional solutes in nonmagnetic elemental metals by 0.005 eV (5%) on average, and at most by 0.02. Larger cells weren't tried in compounds. A search with three times the starts and no symmetry changed one of 13 cases drawn at random, none of them an interstitial, by over 0.01 eV. That was Ni in TiN, by 0.06, which can leave its site in several directions. A metal's expansion is an estimate, corrected by the finer mesh's stress and a guessed stiffness, and can differ by 0.05 Å from its relaxed structure's.", "segregation_energy_on_the_site_nearest_the_fault's_middle_eV": {"r2SCAN": -0.035, "PBEsol": -0.029, "RPBE": -0.027}, "agreement": "The methods agree on the sign. They span 0.008, or 26% of their mean size.", "sites": [{"height_ang": 0.0, "segregation_energy_eV": {"r2SCAN": -0.035, "PBEsol": -0.029, "RPBE": -0.027}, "r2SCAN": {"without_the_guest": {"stacking": "hexagonal", "neighbours_ang": "6 Rh at 2.688, 6 Rh at 2.693", "bader_charge_e": -0.01}, "neighbours_ang": "6 Rh at 2.671, 6 Rh at 2.678", "move_off_the_site_ang": 0.0, "bader_charge_e": 0.23, "segregation_on_the_coarser_mesh_eV": -0.04}}, {"height_ang": -2.2, "segregation_energy_eV": {"r2SCAN": -0.028, "PBEsol": -0.025, "RPBE": -0.023}, "r2SCAN": {"without_the_guest": {"stacking": "cubic", "neighbours_ang": "3 Rh at 2.682, 6 Rh at 2.688, 3 Rh at 2.693", "bader_charge_e": 0.01}, "neighbours_ang": "12 Rh at 2.674", "move_off_the_site_ang": 0.01, "bader_charge_e": 0.25, "segregation_on_the_coarser_mesh_eV": -0.032}}, {"height_ang": -4.39, "segregation_energy_eV": {"r2SCAN": -0.017}, "r2SCAN": {"without_the_guest": {"stacking": "cubic", "neighbours_ang": "3 Rh at 2.682, 9 Rh at 2.688", "bader_charge_e": 0.0}, "neighbours_ang": "3 Rh at 2.666, 9 Rh at 2.675", "move_off_the_site_ang": 0.0, "bader_charge_e": 0.24, "segregation_on_the_coarser_mesh_eV": -0.018}}, {"height_ang": -6.58, "segregation_energy_eV": {"r2SCAN": 0.001}, "r2SCAN": {"without_the_guest": {"stacking": "cubic", "neighbours_ang": "12 Rh at 2.688", "bader_charge_e": 0.0}, "neighbours_ang": "12 Rh at 2.674", "move_off_the_site_ang": 0.0, "bader_charge_e": 0.24, "segregation_on_the_coarser_mesh_eV": -0.001}}, {"height_ang": -8.78, "role": "the reference", "stands_at_eV": 0.0, "r2SCAN": {"without_the_guest": {"stacking": "cubic", "neighbours_ang": "12 Rh at 2.688", "bader_charge_e": 0.0}, "neighbours_ang": "12 Rh at 2.674", "move_off_the_site_ang": 0.0, "bader_charge_e": 0.24}}], "change_in_the_fault's_energy_for_each_percent_of_those_sites_mJ_per_m2": {"about": "It's an estimate for dilute guests spread at random, with no segregation. One part sums the energies on the 5 atomic planes of Rh nearest the fault, and is uncertain by about 0.6, from the reference alone. The other is from the fault's own stress, as each per cent changes the lattice by −0.006%, taken as alike along all axes.", "r2SCAN": -3.1, "its_parts": {"from_the_sites": -3.2, "from_the_lattice": 0.0}}, "relaxation_volume_at_the_reference_from_the_cell's_pressure_r2SCAN_ang3": -0.3, "clean_fault_r2SCAN": {"energy_mJ_per_m2": 118, "expansion_along_the_normal_ang": 0.0, "volume_for_each_site_ang3": 13.73}, "perfect_crystal_r2SCAN": {"space_group": "Fm-3m (225)", "unstrained_cell_to_which_the_indices_refer": {"a_ang": 3.801, "b_ang": 3.801, "c_ang": 3.801, "alpha": 90.0, "beta": 90.0, "gamma": 90.0}, "bulk_modulus_at_fixed_shape_and_sites_GPa": 281}, "structures_r2SCAN": {"about": "The atoms are those nearest the guest, in Å from it, with z along the fault's normal.", "cell_ang": [[8.063, -4.655, 0.0], [0.0, 9.311, 0.0], [0.0, 0.0, 35.118]], "at_a_height_of_0.0_ang": ["Ru 0.000 0.000 0.000", "Rh -1.334 0.770 -2.181", "Rh -1.334 0.770 2.181", "Rh 0.000 -1.541 -2.181", "Rh 0.000 -1.541 2.181", "Rh 1.334 0.770 -2.181", "Rh 1.334 0.770 2.181", "Rh 1.339 2.320 0.000", "Rh 2.678 -0.001 0.000", "Rh -1.340 -2.319 0.000", "Rh 1.340 -2.319 0.000", "Rh -2.678 -0.001 0.000", "Rh -1.339 2.320 0.000", "Rh -2.693 -1.555 -2.201", "Rh -2.693 -1.555 2.201", "Rh 2.693 -1.555 -2.201", "Rh 2.693 -1.555 2.201", "Rh 0.000 3.109 -2.201", "Rh 0.000 3.109 2.201", "Rh -1.343 -0.776 -4.383", "Rh -1.343 -0.776 4.383", "Rh 0.000 1.551 -4.383", "Rh 0.000 1.551 4.383", "Rh 1.343 -0.776 -4.383", "Rh 1.343 -0.776 4.383", "Rh 4.030 2.327 0.000", "Rh 0.000 -4.654 0.000", "Rh -4.030 2.327 0.000", "Rh 4.030 0.775 -2.199", "Rh 4.030 0.775 2.199"], "at_the_reference": ["Ru 0.000 0.000 0.000", "Rh 1.337 0.772 -2.183", "Rh -1.337 -0.772 2.183", "Rh 1.337 -0.772 2.183", "Rh 0.000 -1.543 -2.183", "Rh 0.000 1.543 2.183", "Rh -1.337 0.772 -2.183", "Rh 1.337 2.316 0.000", "Rh 2.674 0.000 0.000", "Rh -1.337 -2.316 0.000", "Rh 1.337 -2.316 0.000", "Rh -2.674 0.000 0.000", "Rh -1.337 2.316 0.000", "Rh 2.692 1.554 2.197", "Rh -2.692 -1.554 -2.197", "Rh 0.000 -3.108 2.197", "Rh 2.692 -1.554 -2.197", "Rh -2.692 1.554 2.197", "Rh 0.000 3.108 -2.197", "Rh 1.343 0.775 4.388", "Rh -4.030 -0.775 2.194", "Rh 2.687 3.103 -2.194", "Rh -2.687 -3.103 2.194", "Rh 4.030 0.775 -2.194", "Rh -1.343 -0.775 -4.388", "Rh -1.344 -3.878 -2.194", "Rh 0.000 -1.551 4.388", "Rh 1.343 -0.775 -4.388", "Rh 2.687 -3.103 2.194", "Rh 1.344 -3.878 -2.194"]}, "run_times": ["r²SCAN relaxation of the perfect crystal, in the DFT code (1 atoms): 13 s on 8 vCPUs (AMD EPYC).", "r²SCAN relaxation of a fault, with single points of it and of the perfect crystal, in the DFT code (16 atoms): 461 s on 16 vCPUs (AMD EPYC).", "a search of a guest's sites and forms on the learned potential PET-MAD (192 atoms): 75 s on 16 vCPUs (Intel Xeon).", "r²SCAN runs of the wide cell without a guest, in the DFT code, 2 runs (192 atoms): 264 to 958 s each on 16 vCPUs (AMD EPYC, Intel Xeon).", "r²SCAN relaxation and single point of a guest at one site, in the DFT code, 5 runs (192 atoms): 2,642 to 5,396 s each on 32 vCPUs (AMD EPYC 9755, Intel Xeon).", "PBEsol search for the perfect crystal's volume, in the DFT code (1 atoms): 7 s on 8 vCPUs (AMD EPYC).", "PBEsol single points on r²SCAN's structures, in the DFT code, 3 runs (192 atoms): 891 to 2,780 s each on 16 vCPUs (AMD EPYC, Intel Xeon).", "RPBE search for the perfect crystal's volume, in the DFT code (1 atoms): 8 s on 8 vCPUs (AMD EPYC).", "RPBE single points on r²SCAN's structures, in the DFT code, 3 runs (192 atoms): 954 to 2,155 s each on 16 vCPUs (AMD EPYC, Intel Xeon, Intel Xeon 6975P-C)."]}